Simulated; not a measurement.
{"formula": "Sr2HfIrO6", "space_group": "Fm-3m", "property": "magnetic ordering temperature, exchange couplings and magnons", "method": {"name": "r²SCAN linear response, with a classical Monte Carlo", "program": "The DFT code and UppASD 6.0.2"}, "notes": ["These values belong to the calculated collinear order, which may well not be the real one, and another order would have others.", "The spins are turned slightly, with all the electrons free to relax, and the energy is mapped on E = −Σ J e·e over pairs of unit vectors, so a positive J favours parallel spins.", "The Curie–Weiss temperature is much rougher than an ordering temperature, and can have the wrong sign where couplings compete.", "A coupling's neighbours are the number of such pairs that an atom of its first site has, on average.", "The values leave out spin–orbit coupling.", "The remaining notes are on the crystal's structure and ground state.", "Without a U, r²SCAN can turn an insulating oxide or halide with moments into a metal.", "The magnetic orders were compared without spin–orbit coupling, which is strong on Ir, and can change which is lowest.", "r²SCAN can give a metal moments that are too large, or that the real one lacks, and can choose the wrong order."], "caution": "Some of these results are doubtful; see the notes after them.", "structure": {"cell": {"a": 8.049}, "sites": [["Sr", "8c", 0.25, 0.25, 0.25], ["Hf", "4a", 0, 0, 0], ["Ir", "4b", 0.5, 0.5, 0.5], ["O", "24e", 0.2536, 0, 0]], "relaxed_in": "r²SCAN", "starting_structure": "a calculated one from the Alexandria database"}, "values": {"curie_temperature_K": 213, "mean_field_temperature_K": 316, "curie_weiss_temperature_K": 316, "model_keeps_the_order": true, "magnon_bandwidth_meV": 236, "mean_spins_with_what_they_induce_μB": {"Ir": 1.0}, "chief_couplings": [{"pair": "Ir–Ir", "distance_Å": 5.69, "neighbours": 12, "J_meV": 8.4}, {"pair": "Ir–Ir", "distance_Å": 8.05, "neighbours": 6, "J_meV": 0.8}, {"pair": "Ir–Ir", "distance_Å": 9.86, "neighbours": 24, "J_meV": -0.8}, {"pair": "Ir–Ir", "distance_Å": 12.73, "neighbours": 24, "J_meV": -0.37}]}, "ground_state": {"method": "r²SCAN", "program": "dft", "energy_above_hull_meV_per_atom": 14, "magnetic_order": "ferromagnetic"}, "repeats": [{"of": "the spins' linear response", "report": ["It gave no result. No other code that we have gives this response for a metal."]}], "notes_on_the_results": {"notes": ["An oxide or a halide without a gap is often a false metal, whose couplings can be far from the real crystal's.", "In this calculation it is a metal.", "All of one atom's couplings add up to: Ir +81.7 meV. The model fades them out between 12 and 24 Å, and each sum is of the faded ones, though the chief couplings are given whole.", "In the model this order is stable against every small turn, so no spiral, canting or other order lies lower.", "Moments this small change their size as they turn, which the model leaves out, so the temperatures may be wrong by a factor of two or more.", "The magnons are from linear spin-wave theory without anisotropy, and the stiffness D of ħω = Dq² is 398 meV Å². That is an exchange stiffness A of 1.2 pJ/m. But the long waves depend too much on distant couplings for that to be given as a value. The higher magnons would be broadened by the electrons' spin flips. The model holds these small moments at a fixed size, so its magnons may be far off.", "The response is on a k-mesh of 729 points, with a smearing of 0.1 eV.", "A metal's distant couplings converge slowly. In our test on 142 metals of up to 16 atoms, by the force theorem, a k-mesh 1.5 times as fine, with the couplings faded out by 36 Å, changed the mean-field temperature by a median 1%. It changed those stiffnesses and magnon speeds that we would give as values by a median 3%, and one in ten by over 14%, and it reversed the order's stability against small turns in 9 of the metals.", "The remaining notes are on the crystal's structure and ground state.", "The gap with spin–orbit coupling isn't given, since it didn't pass our checks.", "The Ir ions lie on a symmetry axis and, by a rough count from the net moment, may have their d level partly filled. Uniform strains that split it led to no clearly lower state, but no run started from a Jahn–Teller distortion that alternates from ion to ion. So r²SCAN could have missed a gap that needs such a distortion, or an order of the orbitals or charges."]}, "run_times": {"this_property": ["r²SCAN single point (10 atoms, 5×5×5 k-mesh, spin-polarised, light settings): 8 s on 4 vCPUs (Intel Xeon).", "r²SCAN single point with exchange couplings (10 atoms, 9×9×9 k-mesh, spin-polarised): 5.2 min on 4 vCPUs (Intel Xeon).", "UppASD, classical Heisenberg Monte Carlo temperature scan with the model's ground state and spin waves (1 spin and 214 couplings per cell, supercells of some thousands of spins): 5.1 min on 2 vCPUs (Intel Xeon).", "Together these used 31 vCPU-minutes."]}}